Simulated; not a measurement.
{"material": "amorphous SiO₂/largely crystalline HfO₂ with an oxide layer of 50% Lu and 50% Mg", "family": "dipole layers between amorphous silica and largely crystalline hafnia", "design": {"dopant": "Mg", "codopant": "Lu", "share": 50}, "added_cations_1e14_per_cm2": {"Lu": 3.63, "Mg": 3.63}, "method": "Learned potentials made this structure. NEP89 quenched the two films, and PET-MAD relaxed them, and then, with every mass set to 25 u, melted the middle of the stack at 5000 K, held it at 3200 K for 4.5 ps, cooled it to 1400 K in 9 ps and then to 100 K, and relaxed it. r²SCAN at 500 eV (PAW, Γ point, dipole correction) then relaxed it for up to 12 steps, towards 0.12 eV/Å. Atoms tagged 0 stayed where the potentials put them, and those tagged 2 moved as one body. The undoped stacks' and crystalline oxides' values were calculated beforehand in the DFT code, with the same PAW files. A threshold shift is the vacuum step of a blank, which is the same stack with a layer of HfO₂, less this stack's.", "check_against_measurements": "This method missed its check: for six elements, differences between mean shifts were 0.32 V off, where 0.25 was allowed and predicting no change gives 0.44. That supports a large change's direction, and not its size. The other quantities are unchecked. No measured shift was compared for Lu.", "limits": "There is no silicon channel, gate metal or fixed charge, and the layer was put at the interface by hand. The potentials have no explicit long-range electrostatics. PET-MAD's energies favour large dipoles more than r²SCAN's do, so it probably exaggerates differences between layers. The slab's free faces can set its gap. The melt's height is fixed by an assumed volume for each oxide, which the added thickness mostly repeats.", "note": "This is one small glass. Its step scatters from glass to glass by 0.6 to 1.2 V, depending on the layer, so only the mean of many is a prediction. A state's shares are as the DFT code divides it among the atoms, and another division would give other shares.", "zero_of_the_shifts": "The blank only adds HfO₂ to HfO₂, which should shift nothing, yet its vacuum step lies 0.26 ± 0.05 V from that of the stack with no layer, for an unknown cause. So the zero of these shifts is unsure by about that much, and those from the blank were mostly more negative than the measured ones.", "threshold_shift_of_all_cells_V": {"mean": -0.289, "standard_error": 0.077, "cells": 128, "mean_from_the_stack_with_no_layer": -0.025}, "r2SCAN": {"vacuum_step_hafnia_less_silica_eV": -0.768, "slab_gap_eV": 4.356, "highest_filled_state_shares": {"O": 0.95, "Si": 0.02, "Hf": 0.01, "Mg": 0.01, "Lu": 0.01}, "lowest_empty_state_shares": {"O": 0.42, "Si": 0.04, "Hf": 0.51, "Mg": 0.01, "Lu": 0.02}, "threshold_shift_V": -1.087, "largest_force_left_eV_per_angstrom": 0.166, "dopants": {"Lu": {"effective_coordination_number": 4.76, "oxygen_bond_angstrom": 2.206, "share_of_its_oxygens_on_Si": 0.82, "share_of_its_oxygens_on_Hf": 0.35}, "Mg": {"effective_coordination_number": 4.15, "oxygen_bond_angstrom": 1.995, "share_of_its_oxygens_on_Si": 0.47, "share_of_its_oxygens_on_Hf": 0.59}}, "Si_O_Si_bridges": 37, "oxygens_on_one_Si": 22, "O_O_bonds": 0}, "structure_from_the_learned_potentials": {"cell_angstrom": [10.5, 10.5, 28.0], "elements": "O O O O O O O O O O Si O O Si O Si O Si Si Si O O Si O Si Si O O O O O O O O O Si Si Si Si O O O O Si Si Si Si O O O O O O Si O Si Si Si O Si Si O O O Si O O O O O O O Hf O O Hf O O O Hf Hf O Hf O Hf Hf Hf Hf O Hf O O Hf O O O Hf Hf Hf O O O O O O O O O O O O Hf Hf O Hf Hf O O O Hf O O Hf O O O O O Hf O O O O O O Hf O O Hf O O O O Hf Mg Mg O Lu O O Lu Mg Lu Lu O Mg O O O O O O", "tags": "000000101001100110010111001110000001011111110011010100101011101010111111111211222211112211212122112222211112221211221211111121212122122122112222111111111111111111", "positions_angstrom": [[5.554, 1.892, 6.007], [6.562, 4.452, 5.499], [10.26, 9.547, 7.444], [0.335, 1.472, 8.563], [4.855, 10.169, 7.371], [3.696, 0.195, 5.031], [0.118, 4.283, 17.18], [0.95, 10.071, 5.117], [4.502, 10.111, 14.855], [6.982, 8.707, 7.472], [5.445, 3.518, 6.301], [6.521, 6.517, 17.262], [4.344, 0.632, 11.316], [2.313, 3.588, 5.935], [0.058, 5.784, 7.71], [3.522, 7.183, 9.443], [5.087, 7.618, 15.508], [0.138, 5.9, 6.095], [1.889, 1.726, 8.167], [5.849, 0.252, 10.825], [4.656, 7.613, 8.276], [1.978, 7.099, 8.846], [2.601, 8.253, 12.1], [8.078, 3.389, 8.975], [2.177, 0.62, 5.491], [10.296, 10.442, 8.773], [7.346, 4.67, 12.978], [2.587, 1.311, 14.481], [8.775, 0.51, 9.254], [8.821, 9.131, 5.414], [3.919, 3.954, 5.843], [5.776, 3.847, 7.891], [0.394, 7.495, 5.746], [2.238, 0.575, 7.099], [6.264, 9.827, 5.231], [3.113, 1.679, 11.079], [7.304, 8.705, 5.859], [3.922, 1.061, 15.386], [0.603, 6.261, 9.153], [1.018, 7.808, 11.924], [1.76, 1.134, 11.886], [7.037, 5.368, 10.134], [3.334, 8.342, 10.678], [6.093, 6.291, 15.667], [7.601, 5.665, 5.941], [6.919, 4.729, 8.695], [8.097, 1.947, 9.757], [6.698, 10.442, 12.2], [7.612, 5.646, 7.563], [3.873, 5.791, 10.062], [9.173, 5.46, 5.494], [8.83, 2.381, 11.184], [2.057, 3.175, 7.482], [10.387, 9.056, 5.902], [2.413, 9.565, 13.179], [5.102, 0.3, 5.887], [7.568, 6.295, 13.214], [5.566, 8.991, 8.237], [0.715, 5.032, 10.214], [1.644, 0.563, 13.39], [9.81, 5.078, 16.014], [7.103, 7.134, 5.404], [7.508, 6.568, 14.889], [1.957, 2.213, 5.068], [10.319, 8.455, 10.906], [1.336, 4.87, 5.585], [5.809, 9.527, 9.752], [6.527, 7.422, 12.764], [3.374, 3.142, 11.561], [9.967, 7.243, 9.87], [2.794, 1.62, 9.477], [6.557, 1.523, 10.09], [3.219, 8.41, 14.91], [3.055, 6.742, 17.391], [8.309, 6.879, 19.267], [1.352, 7.166, 21.437], [3.407, 1.181, 16.971], [8.459, 4.326, 19.052], [8.351, 5.8, 22.913], [10.102, 4.501, 22.542], [4.854, 1.917, 21.44], [4.854, 5.797, 22.909], [10.15, 5.393, 18.914], [8.373, 1.564, 19.335], [4.713, 2.922, 17.548], [8.324, 8.081, 17.671], [6.6, 9.749, 22.539], [6.604, 4.504, 22.54], [9.062, 6.432, 12.559], [6.77, 0.223, 18.782], [6.6, 8.277, 21.147], [1.304, 4.341, 19.368], [1.351, 1.915, 21.441], [9.975, 9.263, 17.18], [1.35, 8.606, 22.962], [8.35, 0.548, 22.916], [4.796, 8.044, 17.771], [10.132, 0.274, 18.828], [10.1, 9.751, 22.54], [3.103, 3.026, 21.156], [10.102, 3.027, 21.154], [8.349, 8.606, 22.959], [4.855, 3.357, 22.966], [8.167, 1.656, 14.276], [1.431, 1.533, 19.262], [1.138, 6.926, 19.138], [4.901, 6.858, 19.332], [4.848, 0.548, 22.912], [10.102, 8.276, 21.15], [3.102, 8.278, 21.15], [6.558, 3.621, 17.511], [8.351, 7.165, 21.435], [2.996, 5.323, 18.86], [0.057, 5.445, 14.694], [4.851, 7.165, 21.435], [3.103, 4.501, 22.542], [10.173, 1.516, 17.206], [1.352, 5.796, 22.91], [8.414, 9.537, 19.121], [6.642, 5.199, 18.907], [1.339, 7.989, 15.315], [4.789, 4.349, 19.114], [1.329, 8.064, 17.428], [6.579, 9.066, 17.433], [8.352, 3.358, 22.966], [0.12, 0.489, 13.914], [10.099, 5.748, 20.954], [4.765, 9.608, 19.042], [8.352, 1.914, 21.442], [4.917, 1.612, 19.112], [1.351, 3.355, 22.969], [3.094, 0.499, 20.955], [7.533, 0.996, 16.99], [3.102, 5.75, 20.956], [10.097, 0.499, 20.956], [3.086, 0.211, 18.791], [4.851, 8.605, 22.963], [6.599, 0.499, 20.956], [9.012, 0.535, 15.68], [1.392, 9.566, 18.835], [1.349, 0.546, 22.914], [6.603, 5.749, 20.952], [6.604, 3.028, 21.152], [3.1, 9.752, 22.54], [1.266, 2.902, 17.84], [0.118, 7.048, 13.731], [8.207, 9.417, 14.911], [8.841, 0.638, 12.484], [5.431, 4.917, 15.336], [3.302, 7.323, 13.211], [6.881, 3.414, 14.754], [2.611, 4.565, 10.653], [6.419, 9.132, 13.915], [8.752, 4.694, 11.146], [5.068, 2.197, 15.457], [8.402, 2.838, 17.701], [0.504, 9.622, 9.961], [9.284, 9.177, 11.845], [9.678, 6.512, 17.021], [2.97, 3.829, 17.434], [8.504, 4.119, 15.905], [3.109, 9.133, 17.004]]}, "structure_after_r2SCAN": {"cell_angstrom": [10.5, 10.5, 28.0], "elements": "O O O O O O O O O O Si O O Si O Si O Si Si Si O O Si O Si Si O O O O O O O O O Si Si Si Si O O O O Si Si Si Si O O O O O O Si O Si Si Si O Si Si O O O Si O O O O O O O Hf O O Hf O O O Hf Hf O Hf O Hf Hf Hf Hf O Hf O O Hf O O O Hf Hf Hf O O O O O O O O O O O O Hf Hf O Hf Hf O O O Hf O O Hf O O O O O Hf O O O O O O Hf O O Hf O O O O Hf Mg Mg O Lu O O Lu Mg Lu Lu O Mg O O O O O O", "tags": "000000101001100110010111001110000001011111110011010100101011101010111111111211222211112211212122112222211112221211221211111121212122122122112222111111111111111111", "positions_angstrom": [[5.554, 1.892, 6.007], [6.562, 4.452, 5.499], [10.26, 9.547, 7.444], [0.335, 1.472, 8.563], [4.855, 10.169, 7.371], [3.696, 0.195, 5.031], [0.604, 3.772, 16.785], [0.95, 10.071, 5.117], [4.854, 9.652, 14.505], [6.982, 8.707, 7.472], [5.445, 3.518, 6.301], [6.751, 5.944, 16.952], [4.462, 0.658, 11.297], [2.313, 3.588, 5.935], [0.058, 5.784, 7.71], [3.532, 7.129, 9.366], [5.352, 7.096, 15.225], [0.138, 5.9, 6.095], [1.889, 1.726, 8.167], [5.938, 0.27, 10.75], [4.656, 7.613, 8.276], [1.992, 7.084, 8.77], [2.662, 8.05, 11.931], [8.113, 3.378, 8.872], [2.177, 0.62, 5.491], [10.296, 10.442, 8.773], [7.68, 4.371, 12.74], [2.895, 0.946, 14.332], [8.752, 0.477, 9.175], [8.821, 9.131, 5.414], [3.919, 3.954, 5.843], [5.776, 3.847, 7.891], [0.394, 7.495, 5.746], [2.238, 0.575, 7.099], [6.264, 9.827, 5.231], [3.171, 1.622, 11.039], [7.304, 8.705, 5.859], [4.3, 0.588, 15.086], [0.65, 6.238, 9.12], [1.054, 7.71, 11.812], [1.874, 0.914, 11.814], [7.129, 5.331, 10.128], [3.361, 8.326, 10.532], [6.355, 5.789, 15.359], [7.601, 5.665, 5.941], [6.919, 4.729, 8.695], [8.104, 1.935, 9.637], [6.923, 10.419, 11.992], [7.612, 5.646, 7.563], [3.864, 5.733, 9.983], [9.173, 5.46, 5.494], [8.943, 2.32, 11.012], [2.057, 3.175, 7.482], [10.387, 9.056, 5.902], [2.644, 9.282, 13.048], [5.102, 0.3, 5.887], [7.859, 5.984, 13.063], [5.566, 8.991, 8.237], [0.771, 5.014, 10.189], [1.889, 0.254, 13.279], [10.249, 4.499, 15.613], [7.103, 7.134, 5.404], [7.84, 6.055, 14.725], [1.957, 2.213, 5.068], [10.273, 8.323, 10.91], [1.336, 4.87, 5.585], [5.84, 9.513, 9.732], [6.811, 7.144, 12.698], [3.311, 3.075, 11.589], [9.975, 7.196, 9.788], [2.827, 1.566, 9.446], [6.561, 1.559, 9.966], [3.574, 7.929, 14.627], [3.413, 6.174, 17.087], [8.678, 6.275, 18.836], [1.744, 6.535, 21.084], [3.887, 0.598, 16.682], [8.856, 3.711, 18.668], [8.744, 5.169, 22.559], [10.494, 3.87, 22.188], [5.246, 1.286, 21.087], [5.246, 5.166, 22.556], [10.523, 4.817, 18.534], [8.759, 0.947, 19.004], [5.141, 2.341, 17.262], [8.695, 7.556, 17.179], [6.992, 9.118, 22.186], [6.997, 3.873, 22.186], [9.334, 6.226, 12.412], [7.132, -0.407, 18.468], [6.992, 7.646, 20.794], [1.678, 3.747, 19.018], [1.743, 1.284, 21.088], [10.418, 8.735, 16.851], [1.743, 7.975, 22.609], [8.742, -0.083, 22.563], [5.136, 7.455, 17.485], [10.517, -0.324, 18.506], [10.492, 9.12, 22.187], [3.495, 2.395, 20.802], [10.494, 2.396, 20.8], [8.741, 7.975, 22.606], [5.247, 2.726, 22.613], [8.318, 0.952, 14.046], [1.821, 0.944, 18.902], [1.5, 6.327, 18.807], [5.255, 6.237, 19.013], [5.24, -0.084, 22.558], [10.494, 7.646, 20.796], [3.494, 7.647, 20.796], [6.951, 3.127, 17.035], [8.743, 6.534, 21.081], [3.385, 4.714, 18.516], [0.45, 4.885, 14.262], [5.243, 6.534, 21.082], [3.495, 3.87, 22.189], [10.497, 0.963, 16.897], [1.745, 5.165, 22.557], [8.814, 8.928, 18.71], [7.059, 4.644, 18.547], [1.686, 7.481, 15.038], [5.216, 3.751, 18.773], [1.702, 7.5, 17.138], [6.896, 8.471, 17.153], [8.745, 2.727, 22.613], [0.36, 0.122, 13.775], [10.491, 5.117, 20.601], [5.104, 8.996, 18.768], [8.744, 1.283, 21.088], [5.344, 1.017, 18.808], [1.743, 2.724, 22.616], [3.486, -0.132, 20.602], [7.833, 0.439, 16.705], [3.494, 5.119, 20.602], [10.49, -0.132, 20.603], [3.463, -0.384, 18.47], [5.244, 7.974, 22.61], [6.991, -0.132, 20.602], [9.369, -0.056, 15.45], [1.786, 8.965, 18.559], [1.741, -0.085, 22.561], [6.996, 5.118, 20.599], [6.997, 2.397, 20.799], [3.492, 9.121, 22.187], [1.652, 2.338, 17.499], [0.428, 6.652, 13.606], [8.534, 8.704, 15.019], [9.17, 0.526, 12.188], [5.721, 4.436, 14.911], [3.346, 6.936, 12.86], [7.21, 2.967, 14.486], [2.65, 4.616, 10.835], [6.898, 8.964, 13.638], [8.976, 4.571, 10.917], [5.443, 1.71, 15.112], [8.744, 2.229, 17.368], [0.364, 9.633, 10.052], [9.198, 8.944, 11.887], [10.052, 5.938, 16.602], [3.389, 3.225, 17.107], [8.991, 3.479, 15.5], [3.459, 8.589, 16.678]]}, "run_times": ["melt and quench of 2 cells with the learned potential PET-MAD, 64 runs (162 atoms): 2,270 to 4,951 s each on 4 vCPUs (AMD EPYC, Intel Xeon).", "r²SCAN relaxation, 128 runs (162 atoms): 87 to 965 s each on 16 vCPUs (AMD EPYC, Intel Xeon).", "HSE06 single point, 4 runs (162 atoms): 624 to 1,263 s each on 16 vCPUs (AMD EPYC, Intel Xeon)."]}